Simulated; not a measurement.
{"formula": "BaCoPuO5", "space_group": "C2/c", "property": "magnetic ground state among collinear orders", "method": {"name": "r²SCAN+U (U = 2.3 eV on Co and 1 eV on Pu)", "program": "dft", "known_error": "On oxides and halides with a U in our tests, it told rightly whether a magnet has a net moment or is an antiferromagnet in 158 of 184, missed measured ordered moments by 0.3 μB on average, and gave an order to 10 of 11 that really have none."}, "notes": ["The moments are spins alone, and a site's is that within a sphere whose radius is about 0.4 of its atom's shortest bond.", "A label such as O1 counts that element's sites, in the structure's order.", "The values with spin–orbit coupling rest on a further run, with no atom moved and the spins started along c. All the others leave it out. A small change in an actinide's spin doesn't show that the coupling matters little.", "The moments on plutonium are the spins alone, without the orbital moment, which opposes the spin and is usually as large or larger. The real moments on plutonium, and their order, may be quite different, or they may vanish.", "In our tests on oxides, the gap in r²SCAN with a U missed measured ones by 0.5 eV on average, and was about as often too wide as too narrow."], "caution": "Some of these results are doubtful; see the notes after them.", "structure": {"cell": {"a": 7.202, "b": 9.791, "c": 7.993, "beta": 113.54}, "sites": [["Ba", "4e", 0, 0.3311, 0.25], ["Co", "4e", 0, 0.6896, 0.25], ["Pu", "4a", 0, 0, 0], ["O", "4e", 0, 0.0657, 0.25], ["O", "8f", 0.0918, 0.1959, 0.5974], ["O", "8f", 0.2051, 0.4408, 0.9058]], "relaxed_in": "r²SCAN+U (U = 2.3 eV on Co and 1 eV on Pu)", "starting_structure": "a calculated one from the Alexandria database"}, "values": {"magnetic_order": "ferromagnetic", "kind_of_order_is_decided_in_this_method": true, "net_moment_μB_per_formula_unit": 5.0, "magnetisation_T": 0.45, "site_moments_μB": {"Co": 2.43, "Pu": 2.25, "O1": -0.07, "O2": -0.06, "O3": -0.1}, "with_spin_orbit": {"sizes_of_spin_moments_μB": {"Co": 2.43, "Pu": 2.05}, "net_spin_moment_μB_per_formula_unit": 4.88}, "without_it_on_the_same_k_points": {"sizes_of_spin_moments_μB": {"Co": 2.43, "Pu": 2.25}, "net_spin_moment_μB_per_formula_unit": 5.0}, "list_of_orders": [{"order": "parallel spins", "energy_meV_per_magnetic_atom": 0}, {"order": "spins opposed in all of the Co–Pu pairs at 3.64 Å, none at 3.83 Å, none of the Pu–Pu pairs at 4.00 Å and all of the Co–Co pairs at 4.34 Å", "energy_meV_per_magnetic_atom": 7.9}, {"order": "spins opposed in half of the Co–Pu pairs at 3.64 Å, none at 3.83 Å, all of the Pu–Pu pairs at 4.00 Å and half of the Co–Co pairs at 4.34 Å", "energy_meV_per_magnetic_atom": 12.2}, {"order": "Co opposed to Pu (spins opposed in all of the Co–Pu pairs at 3.64 Å, all at 3.83 Å, none of the Pu–Pu pairs at 4.00 Å and none of the Co–Co pairs at 4.34 Å)", "energy_meV_per_magnetic_atom": 52}, {"order": "spins opposed in half of the Co–Pu pairs at 3.64 Å, all at 3.83 Å, all of the Pu–Pu pairs at 4.00 Å and half of the Co–Co pairs at 4.34 Å", "energy_meV_per_magnetic_atom": 55}]}, "ground_state": {"method": "r²SCAN+U", "program": "dft", "energy_above_hull_meV_per_atom": 119}, "notes_on_the_results": {"notes": ["By their coarse meshes of k-points, the list's energies can be several meV off.", "The pairs that O bridges at over 140° are Co–O–Pu at 3.83 Å (146°); and Pu–O–Pu at 4.00 Å (144°).", "This is the lowest state found from 11 collinear starts. The list's distances and energies, per Co or Pu atom, are from rougher runs with fewer k-points, on the structure relaxed from parallel spins. With the two compared states relaxed and with the full k-points, the best other state lies 6.0 meV per Co or Pu atom higher. The list leaves out further states, from +23 up.", "The electrons with a U may settle in several states, and this is the lowest that a search found in this cell."]}}